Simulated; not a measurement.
{"formula": "Sc5InGa3", "space_group": "P6_3/mcm", "property": "orbital make-up of the electronic states", "method": {"name": "r²SCAN, with Löwdin's projections of the states", "program": "our DFT code", "known_error": "In our tests on 61 crystals, our DFT code and VASP agreed within 0.05 eV on a centre and 1 point on a share nine times in ten, but another choice of orbitals often changes a share by 10 to 60% of itself, and typically moves a centre by 0.1 eV, or by 0.3 for an early metal's d and 0.7 for a metal's p."}, "notes": ["Our DFT code projects the states on free atoms' orbitals, made orthogonal by Löwdin's method, and our own script averages over energy, so counts and shares are approximate.", "A shell's centre is the mean energy of the middle 80% of its filled states, over all its element's atoms, and its marks are the means around their 10% and 90% points. Its count includes its share of the bonds, so a formally empty shell has one too.", "Energies are from the Fermi level, and states are counted down to −17 eV. A shell may have gaps between its marks, so its centre is a mean and needn't be a level. Weight in a distant band can pull a mark far out, and the centre too.", "Densities of states are of both spins, and are converged to about 5%, except beside narrow peaks and in dips. Those at the Fermi level are averaged over about 0.1 eV, so beside a steep edge they take in its tail.", "The rest of the states lies in shells that aren't named, such as most elements' outer s, or in no orbital, as between the atoms. Most metals' empty p shells aren't projected on, so their neighbours' counts and shares take in part of that weight.", "The d shell of Sc is wide enough to take in part of the neighbours' states, so its weight in the filled states and at the Fermi level can be too high.", "These states are calculated without spin–orbit coupling, which would split In 5p."], "caution": "The crystal's structure or ground state is in some doubt; see the notes after the results.", "values": {"filled_shells": {"Sc 3d": {"electrons_per_atom": 1.8, "centre_eV": -1.52, "lower_mark_eV": -4.9, "upper_mark_eV": -0.2}, "In 5s": {"electrons_per_atom": 1.2, "centre_eV": -5.83, "lower_mark_eV": -8.7, "upper_mark_eV": -1.8}, "In 5p": {"electrons_per_atom": 2.1, "centre_eV": -3.32, "lower_mark_eV": -7.2, "upper_mark_eV": -1.0}, "Ga 4s": {"electrons_per_atom": 1.3, "centre_eV": -6.37, "lower_mark_eV": -7.7, "upper_mark_eV": -3.9}, "Ga 4p": {"electrons_per_atom": 2.6, "centre_eV": -1.99, "lower_mark_eV": -4.5, "upper_mark_eV": -0.7}}, "states_at_the_fermi_level_per_eV_per_atom": 0.72, "mean_states_per_eV_per_atom_in_ranges_from_the_fermi_level": {"−1.5 to 0 eV": 0.69, "−0.3 to 0 eV": 0.66, "0 to 0.3 eV": 0.84, "0 to 1.5 eV": 0.82}, "shares_at_the_fermi_level_percent": {"Sc 3d": 78, "Ga 4p": 12, "In 5p": 2, "In 5s": 1, "Ga 4s": 1, "the rest": 6}, "states_at_the_fermi_level_per_eV_per_atom_of_its_element": {"Sc 3d": 1.01, "In 5s": 0.053, "In 5p": 0.15, "Ga 4s": 0.014, "Ga 4p": 0.26}}, "structure": {"cell": {"a": 8.37, "c": 6.059}, "sites": [["Sc", "4d", "1/3", "2/3", 0], ["Sc", "6g", 0.3015, 0, 0.25], ["In", "2b", 0, 0, 0], ["Ga", "6g", 0.6318, 0, 0.25]], "relaxed_in": "r²SCAN", "starting_structure": "a calculated one from the Alexandria database"}, "ground_state": {"method": "r²SCAN", "program": "our DFT code", "energy_above_hull_meV_per_atom": 74, "magnetic_order": "ferromagnetic", "kind_of_order_is_decided_in_this_method": false}, "notes_on_the_results": {"notes": ["Within 1.5 eV of the Fermi level the density of states, per eV and atom and averaged over about 0.1 eV, is highest (1.11) at +0.45 eV. It stays above half of that from −0.28 to +1.13 eV. Within 1.5 eV of the Fermi level it is lowest (0.37) at −0.45 eV.", "The remaining notes are on the crystal's structure and ground state.", "The magnetic order is undecided, since the lowest states are too close to rank with confidence. DFT often gives a metal weak moments that the real one lacks, so this one's may not be real."]}, "run_times": {"this_property": ["Our DFT code, r²SCAN single point with density of states (18 atoms, 150 k-points, 891-point k-mesh for the density of states, spin-polarised): 57 s on 16 vCPUs (AMD EPYC)."]}}